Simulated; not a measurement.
{"formula": "Cs2NaBiCl6", "space_group": "Fm-3m", "property": "relaxed structure and ground state", "method": {"name": "SCAN", "program": "VASP 6.6.1", "in_general": "The crystal is relaxed with density functional theory in VASP, a plane-wave PAW code, using SCAN, a meta-GGA functional, with spin. DFT starts from a learned potential's guess (PET-MAD or PET-OMat) where that lies near the starting structure, and from the starting structure too where the guess goes far. A few collinear magnetic orders are tried wherever a moment survives, and the relaxation keeps the starting symmetry unless such an order lowers it. All this is at 0 K, for perfectly ordered crystals, without zero-point energy, spin–orbit coupling, a Hubbard U or long-range dispersion forces. VASP gives the energies, forces and stresses, and our own optimiser moves the atoms and the cell, with the stress corrected for the finite cutoff.", "caveats": ["Spin–orbit coupling, which is left out, may narrow this gap. In our tests on 266 insulators with bismuth, pooled over methods from PBE and r²SCAN to hybrids and G₀W₀, it took 0.45 eV off the gap in the median, and up to 1.7."]}, "values": {"volume_Å3_per_atom": 31.66, "density_g_per_cm3": 3.73, "formation_energy_eV_per_atom": -1.85, "band_gap_eV": 4.08, "least_direct_gap_eV": 4.25, "magnetic_order": "none"}, "structure": {"cell": {"a": 10.819}, "sites": [["Cs", "8c", 0.25, 0.25, 0.25], ["Na", "4a", 0, 0, 0], ["Bi", "4b", 0.5, 0.5, 0.5], ["Cl", "24e", 0.2507, 0, 0]], "relaxed_in": "SCAN", "starting_structure": "a measured one from the Crystallography Open Database", "before_relaxation": {"space_group": "Fm-3m", "cell": {"a": 10.843}, "sites": [["Cs", "8c", 0.25, 0.25, 0.25], ["Na", "4a", 0, 0, 0], ["Bi", "4b", 0.5, 0.5, 0.5], ["Cl", "24e", 0.2523, 0, 0]]}}, "measured": ["Measured at 298 K: a = 10.843 Å (Majher et al., Chemistry of Materials, 2019; COD 4002957). The relaxed volume is 0.7% smaller. In the measured cell, the relaxed fractional coordinates put every atom within 0.02 Å of its measured place."], "notes_on_the_results": {"notes": ["Relaxed Cs₂NaBiCl₆: space group Fm-3m, 10 atoms in the primitive cell, 31.66 Å³ per atom, 3.73 g/cm³", "Neighbours: Cs has 12 Cl at 3.83 Å [CsCl₁₂ cuboctahedron]. Na has 6 Cl at 2.71 Å [NaCl₆ octahedron]. Bi has 6 Cl at 2.70 Å [BiCl₆ octahedron]. Cl has 1 Bi at 2.70 Å, 1 Na at 2.71 Å and 4 Cs at 3.83 Å.", "Formation energy: −1.850 eV per atom, from bcc Cs (space group Im-3m), bcc Na (space group Im-3m), rhombohedral Bi (space group R-3m) and Cl₂ molecules.", "Magnetism: no moments survive from a start with parallel spins.", "Band gap (SCAN): 4.08 eV, indirect, from W to L. The least direct gap is 4.25 eV, at L. Spin–orbit coupling, which is left out, may narrow this gap. In our tests on 266 insulators with bismuth, pooled over methods from PBE and r²SCAN to hybrids and G₀W₀, it took 0.45 eV off the gap in the median, and up to 1.7."]}, "run_times": {"this_calculation": ["VASP, SCAN single point, 2 runs (10 atoms): 2.1 min (16 k-points, spin-polarised, light settings) and 3.0 min (4×4×4 k-mesh) on 4 vCPUs.", "The learned potential PET-OMat, finite-difference Hessian to precondition DFT's relaxation (10 atoms): 6 s on 4 vCPUs (Intel Xeon).", "VASP, SCAN relaxation (10 atoms, 16 k-points, 3 steps): 4.4 min on 16 vCPUs (Intel Xeon).", "VASP, SCAN single point with band energies (10 atoms, 3×3×3 k-mesh, bands at 33 k-points): 5.2 min on 16 vCPUs (AMD EPYC).", "Together these used 2.9 vCPU-hours."]}}